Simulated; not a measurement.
{"formula": "Ni5PtZn2", "space_group": "Cmmm", "property": "plasma frequency and Fermi velocity", "method": {"name": "r²SCAN", "program": "The DFT code and BoltzTraP2 26.3.1", "known_error": "In our tests on 28 metals, its plasma frequencies missed the measured ones by 13% in the median and were mostly too high, most of all in the magnets Fe and FeSn, at 1.7 and 2.6 times the measured."}, "notes": ["BoltzTraP2 interpolated the bands from 869 irreducible k-points. The sums over the Fermi surface are at 300 K, without spin–orbit coupling. The plasma frequency is Drude's, unscreened. All electrons are taken to have one mean free path λ, which isn't calculated. Correlations that make electrons heavier are left out.", "These are the figures of the magnetic order that is given, and can change much with that order.", "The remaining notes are on the crystal's structure and ground state.", "r²SCAN can give a metal moments that are too large, or that the real one lacks, and can choose the wrong order."], "values": {"plasma_frequency_eV": 5.28, "rms_fermi_velocity_1e5_m_per_s": 4.44, "resistivity_times_mean_free_path_1e-16_ohm_m2": 9.37, "lowest_plasma_frequency_eV": 5.04, "highest_plasma_frequency_eV": 5.41, "resistivity_times_mean_free_path_along_best_axis_1e-16_ohm_m2": 9.05, "resistivity_times_mean_free_path_along_worst_axis_1e-16_ohm_m2": 9.86, "spin_polarisation_of_current_percent": 26}, "structure": {"cell": {"a": 7.201, "b": 7.318, "c": 3.565}, "sites": [["Ni", "2a", 0, 0, 0], ["Ni", "4e", 0.25, 0.25, 0], ["Ni", "4j", 0, 0.242, 0.5], ["Pt", "2b", 0.5, 0, 0], ["Zn", "4h", 0.2419, 0, 0.5]], "relaxed_in": "r²SCAN", "starting_structure": "a calculated one from the Alexandria database"}, "ground_state": {"method": "r²SCAN", "program": "dft", "energy_above_hull_meV_per_atom": 55, "magnetic_order": "ferromagnetic"}, "notes_on_the_results": {"notes": ["The plasma frequency is 5.41 eV along c, 5.38 along a and 5.04 along b, with a root mean square of 5.28.", "The resistivity times λ is 9.05 × 10⁻¹⁶ Ω m² along c, 9.25 along a and 9.86 along b, with a harmonic mean of 9.37.", "The mean plasma frequency is 4.19 eV for the majority spin and 3.21 eV for the minority spin, which add in squares. In these sums the two spins have 0.14 and 0.49 states per eV and atom, with root-mean-square velocities of 7.46 and 3.06 × 10⁵ m/s. With one relaxation time, the current's spin polarisation is 26%, in favour of the majority spin."]}, "run_times": {"this_property": ["r²SCAN single point with band energies, 6 runs (8 atoms, 900 k-points, spin-polarised): from 14 s (bands at 434 k-points) to 25 s (bands at 320 k-points) on 16 vCPUs (AMD EPYC), summing to 1.9 min.", "BoltzTraP2, band interpolation and Boltzmann transport, 3 runs (8 atoms, 16 bands): from 21 s (350 irreducible k-points) to 23 s (142 irreducible k-points) on 4 vCPUs (Intel Xeon), summing to 65 s.", "Together these used 34 vCPU-minutes."]}}